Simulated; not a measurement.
{"formula": "Sc5Cu2Bi", "space_group": "I4/mcm", "property": "orbital make-up of the electronic states", "method": {"name": "r²SCAN, with Löwdin's projections of the states", "program": "our DFT code", "known_error": "In our tests on 61 crystals, our DFT code and VASP agreed within 0.05 eV on a centre and 1 point on a share nine times in ten, but another choice of orbitals often changes a share by 10 to 60% of itself, and typically moves a centre by 0.1 eV, or by 0.3 for an early metal's d and 0.7 for a metal's p."}, "notes": ["Our DFT code projects the states on free atoms' orbitals, made orthogonal by Löwdin's method, and our own script averages over energy, so counts and shares are approximate.", "A shell's centre is the mean energy of the middle 80% of its filled states, over all its element's atoms, and its marks are the means around their 10% and 90% points. Its count includes its share of the bonds, so a formally empty shell has one too.", "Energies are from the Fermi level, and states are counted down to −12 eV, or −17 for Sc 3d, Bi 6s and Bi 6p. A shell may have gaps between its marks, so its centre is a mean and needn't be a level. Weight in a distant band can pull a mark far out, and the centre too.", "Densities of states are of both spins, and are converged to about 5%, except beside narrow peaks and in dips. Those at the Fermi level are averaged over about 0.1 eV, so beside a steep edge they take in its tail.", "The rest of the states lies in shells that aren't named, such as most elements' outer s, or in no orbital, as between the atoms. Most metals' empty p shells aren't projected on, so their neighbours' counts and shares take in part of that weight.", "The d shell of Sc is wide enough to take in part of the neighbours' states, so its weight in the filled states and at the Fermi level can be too high.", "These states are calculated without spin–orbit coupling, which would split Bi 6p."], "values": {"filled_shells": {"Sc 3d": {"electrons_per_atom": 1.9, "centre_eV": -1.34, "lower_mark_eV": -3.8, "upper_mark_eV": -0.1}, "Cu 3d": {"electrons_per_atom": 9.6, "centre_eV": -3.35, "lower_mark_eV": -3.7, "upper_mark_eV": -2.9}, "Bi 6s": {"electrons_per_atom": 1.7, "centre_eV": -11.59, "lower_mark_eV": -11.7, "upper_mark_eV": -9.5}, "Bi 6p": {"electrons_per_atom": 4.0, "centre_eV": -3.23, "lower_mark_eV": -4.5, "upper_mark_eV": -1.6}}, "states_at_the_fermi_level_per_eV_per_atom": 1.04, "mean_states_per_eV_per_atom_in_ranges_from_the_fermi_level": {"−1.5 to 0 eV": 0.78, "−0.3 to 0 eV": 1.33, "0 to 0.3 eV": 0.57, "0 to 1.5 eV": 1.08}, "shares_at_the_fermi_level_percent": {"Sc 3d": 74, "Cu 3d": 2, "Bi 6p": 2, "the rest": 22}, "states_at_the_fermi_level_per_eV_per_atom_of_its_element": {"Sc 3d": 1.24, "Cu 3d": 0.1, "Bi 6s": 0.007, "Bi 6p": 0.16}}, "structure": {"cell": {"a": 7.453, "c": 12.124}, "sites": [["Sc", "4c", 0, 0, 0], ["Sc", "16l", 0.1552, 0.6552, 0.1366], ["Cu", "8h", 0.3687, 0.8687, 0], ["Bi", "4a", 0, 0, 0.25]], "relaxed_in": "r²SCAN", "starting_structure": "a calculated one from the Alexandria database"}, "ground_state": {"method": "r²SCAN", "program": "our DFT code", "energy_above_hull_meV_per_atom": 17, "magnetic_order": "none"}, "notes_on_the_results": {"notes": ["Within 1.5 eV of the Fermi level the density of states, per eV and atom and averaged over about 0.1 eV, is highest (1.87) at +0.70 eV. It stays above half of that from +0.53 to +1.38 eV. Within 1.5 eV of the Fermi level it is lowest (0.33) at −1.40 eV."]}, "run_times": {"this_property": ["Our DFT code, r²SCAN single point with density of states (16 atoms, 6×6×6 k-mesh, 11×11×11 k-mesh for the density of states): 52 s on 16 vCPUs (Intel Xeon)."]}}